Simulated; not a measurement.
{"formula": "Sr3VO6", "space_group": "Cmc2_1", "property": "relaxed structure and formation energy", "method": {"name": "r²SCAN", "program": "dft", "known_error": "On oxides and halides in our tests, it missed measured formation enthalpies by 0.07 eV per atom and volumes by 1% on average. Its competing phases and elements may have used any of our builds. Put on one zero, their energies agreed within 0.13 meV per atom in nine of ten, but about one magnetic run in fifty ended in another state."}, "notes": ["A learned potential took the relaxation's first steps, and DFT finished it. No distortion of lower symmetry was looked for, except any that an order of spins or orbitals brings, so the crystal may be unstable against one.", "The hull is built from a list of measured and predicted phases of these elements, in the same method. Most of those were relaxed by a learned potential and then loosely by DFT, which in a few left the potential's cell as it was.", "In our tests the cohesive energies of 22 transition metals missed by 0.4 eV per atom on average, and a compound carries its elements' errors in proportion.", "A label such as Sr1 counts that element's sites, in the structure's order.", "The formation energy is relative to fcc Sr (ferromagnetic in r²SCAN, unlike the real metal; the moments lower that metal by about 8 meV per Sr atom), bcc V and O₂ molecules.", "Our list of phases has no other structure of this formula, so none was compared.", "Its gap is called direct or indirect in the zone of the magnetic cell, which is twice as large as the crystal's primitive cell and folds its bands.", "Where the moments lie on non-metals, the gap in r²SCAN can be far narrower than a hybrid functional's.", "r²SCAN can choose the wrong magnetic order, or give one to a crystal that really has none."], "caution": "Some of these results are doubtful; see the notes after them.", "values": {"formation_energy_eV_per_atom": -2.866, "energy_above_hull_meV_per_atom": 79, "cohesive_energy_eV_per_atom": 5.58, "band_gap_eV": 1.38, "gap_is_direct": true, "least_direct_gap_eV": 1.38, "density_g_per_cm3": 4.08, "volume_Å3_per_atom": 16.67, "magnetic_order": "antiferromagnetic", "kind_of_order_is_decided_in_this_method": true, "net_moment_μB_per_formula_unit": 0.0, "dimensions_of_bonding": 3, "is_polar": true, "nearest_neighbours_Å": {"V–O": 1.71, "Sr–O": 2.37}, "neighbours": {"Sr1 and Sr2": "7 O at 2.37 to 2.99 Å", "V": "4 O (3 at 1.71 and 1 at 1.73 Å) [VO₄ tetrahedron, angles 106 to 114°]", "O1 and O3": "1 V at 1.71 to 1.73 Å and 3 Sr at 2.54 to 2.75 Å", "O2": "1 V at 1.71 Å and 4 Sr (2 at 2.77 and 2 at 2.99 Å)", "O4": "4 Sr at 2.37 to 2.48 Å"}, "shortest_distances_of_other_pairs_Å": {"Sr–V": 3.32, "Sr–Sr": 3.74}, "lowest_mixture_of_other_formulas": [{"formula": "Sr5V3O12(O2)", "space_group": "P6_3/m", "share_of_atoms": 0.733, "formation_energy_eV_per_atom": -2.934, "structure_is_by_analogy": true}, {"formula": "SrO", "space_group": "Fm-3m", "share_of_atoms": 0.267, "formation_energy_eV_per_atom": -2.976, "structure_is_from": "the Materials Project"}], "energy_above_that_mixture_meV_per_atom": 79}, "structure": {"cell": {"a": 9.893, "b": 12.388, "c": 5.439}, "sites": [["Sr", "4a", 0, 0.1039, 0], ["Sr", "8b", 0.1938, 0.3912, 0.0339], ["V", "4a", 0, 0.3047, 0.5765], ["O", "4a", 0, 0.2939, 0.2601], ["O", "4a", 0, 0.4353, 0.6798], ["O", "8b", 0.1382, 0.2445, 0.7071], ["O", "8b", 0.1626, 0.0091, 0.2682]], "relaxed_in": "r²SCAN", "before_relaxation": {"source": "a calculated one from the Alexandria database", "space_group": "Cmc2_1", "cell": {"a": 9.979, "b": 12.517, "c": 5.541}, "sites": [["Sr", "4a", 0, 0.1026, 0], ["Sr", "8b", 0.1949, 0.3911, 0.0353], ["V", "4a", 0, 0.3046, 0.5797], ["O", "4a", 0, 0.2949, 0.263], ["O", "4a", 0, 0.4355, 0.6865], ["O", "8b", 0.1393, 0.2435, 0.7112], ["O", "8b", 0.1626, 0.011, 0.2677]]}}, "notes_on_the_results": {"notes": ["Through its 7 O, Sr1 shares edges with 8 Sr and 1 V, and corners with 2 Sr and 1 V. Through its 7 O, Sr2 shares a face with 1 Sr, edges with 5 Sr and 1 V, and corners with 5 Sr and 3 V. Through its 4 O, V shares edges with 3 Sr, and corners with 7 Sr.", "The relaxed crystal is itself among the listed phases, one from Alexandria.", "In its magnetic order, a distortion strains the crystal by up to 0.4% and shifts atoms by up to 0.08 Å, which is averaged out in the structure that is given."]}, "run_times": {"relaxation_and_ground_state": ["The learned potential PET-OMat, first guess at the structure, which DFT may not use (20 atoms): 7 s on 4 vCPUs (Intel Xeon).", "r²SCAN single point, 4 runs (20 atoms): from 22 s (90 k-points, light settings) to 1.7 min (250 k-points, spin-polarised) on 4 vCPUs, summing to 3.2 min.", "r²SCAN single point, 22 runs (spin-polarised): from 12 s (20 atoms, 90 k-points, light settings) to 2.4 min (40 atoms, 192 k-points) on 16 vCPUs, summing to 15 min.", "r²SCAN single point (20 atoms, 384 k-points, spin-polarised): 4 s on one H100 GPU.", "r²SCAN relaxation (20 atoms, 120 k-points, spin-polarised, 6 steps): 2.2 min on 4 vCPUs (Intel Xeon 6975P-C).", "r²SCAN relaxation, 2 runs (40 atoms, spin-polarised): 43 s (16 k-points, 6 steps) and 1.8 min (4×4×4 k-mesh, 5 steps) on 16 vCPUs (AMD EPYC).", "r²SCAN single point, 2 runs (40 atoms, 48 k-points, spin-polarised, light settings): 1.7 to 1.9 min each on 16 vCPUs (AMD EPYC).", "r²SCAN single point with band energies, 2 runs (40 atoms, 192 k-points, spin-polarised): 2.8 min (bands at 17 k-points) and 3.8 min (bands at 52 k-points) on 16 vCPUs (AMD EPYC).", "Together these used 7.7 vCPU-hours and 4 s of an H100."]}}